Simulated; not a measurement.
{"subject": "Segregation of Cl to the coincidence interface of Cu(111) with Al-terminated wurtzite AlN(0001)", "series": ["Guests at the coincidence interface of Cu(111) with Al-terminated wurtzite AlN(0001), in which the guest changes", "Cl at the interfaces of Cu (fcc), in which the other material or the faces that meet changes"], "method": "Plane-wave PAW r²SCAN, at a cutoff of 510 eV, with no spin–orbit coupling, zero-point energy or entropy. The periodic cell has 163 sites and one guest for every 0.72 nm² of the interface, 9.1 Å from its images. Its size is fixed, and its second interface, whose atoms are held, is 14.5 Å away across the Cu. The learned potential PET-MAD proposed forms at the interface from 68 starts. r²SCAN relaxed 8 of those forms, mostly the likeliest to be lowest. The perfect crystal, in a cell of 108 sites, was searched likewise. The starts had the guest both on sites and in holes, and an atom that it replaces goes to the perfect crystal. A guest beside a vacancy wasn't tried, and a large one may lie lower there. Nor was it tried on the sites of the AlN or inside that, where it may lie lower. Relaxations ran to 0.015 eV/Å, looser than the program's default, on 6 k-points with a Gaussian smearing of 0.25 eV. Each energy is a single point on 34 k-points, at a smearing of 0.15 eV, with a search for lower electronic states, extrapolated to no smearing. In those the program solves a few k-points and interpolates to the rest, which isn't its default, and the search's trials take a coarser mesh. The other cells' meshes are about as dense. The other methods are such single points on r²SCAN's lowest structures, scaled to their own volume of Cu: PBEsol (480 eV, lengths × 0.9964) and RPBE (480 eV, lengths × 1.0269). Neighbours are an element's atoms up to 1.25 times as far as its nearest. A segregation energy is a form's energy less that of the guest's lowest form in the perfect crystal, so a negative one means that the interface binds it. Whether the guest would dissolve or precipitate isn't tested.", "known_errors": "In our tests on 6 cases at interfaces, twice the area moved the lowest segregation energy by 0.04 eV on average (8% of the mean size, and at most 0.11 eV), and the change in the work of separation by 0.07 eV on average (8% of the mean size, and at most 0.18 eV). Harder searches on other potentials found a form over 0.05 eV lower, in the bulk or at the interface, in none of 20 random cases, and on the faces in 4 of 20. None of those tests had a compound wire or SiO2. ", "lab_check": "Too few measurements could be compared to pass or fail our segregation energies at interfaces. Against the only one, a loosely measured enthalpy at Al's interface with Al₂O₃, r²SCAN bound the guest too weakly, by 57% of the measured size.", "clean_interface": {"method": "r²SCAN", "surface_cells_of_wire_and_partner": [13, 9], "angle_between_their_shortest_lattice_vectors_deg": 13.9, "wire_strain_percent": 0, "partner_principal_strains_percent": [-2.2, -2.2], "wire_thickness_A": 14.5, "partner_thickness_A": 10.4, "wire_atoms_in_a_full_layer": 13, "wire_atoms_added_at_the_interface": 0, "wires_outer_layers": [{"atoms": 13, "spacing_from_the_partners_first_layer_A": 2.35}], "pairs_across_the_interface": {"Cu-Al": {"shortest_A": 2.49, "within_3.04_A": {"pairs_per_nm2": 26.4, "mean_A": 2.69}}, "Cu-N": {"shortest_A": 2.97}}, "work_of_separation_J_m2": 3.15, "work_of_parting_one_layer_within_the_wire_J_m2": 2.78, "found_by": "learned potentials' searches over translations and the number of the wire's atoms, with the lowest forms relaxed in r²SCAN. The orientation and termination were chosen, and the interface was kept sharp."}, "in_the_perfect_crystal": [{"form": "in place of Cu", "r²SCAN": {"site_without_the_guest": {"neighbours": "12 Cu at a mean 2.53 Å", "Voronoi_volume_A3": 11.4}, "guest_to_neighbours_A": {"Cu": [2.61, 2.61, 2.61, 2.61, 2.61, 2.61, 2.61, 2.61, 2.61, 2.62, 2.62, 2.62]}, "guest_Voronoi_volume_A3": 12.6, "largest_move_of_the_host_A": 0.09, "guest_Bader_charge_e": -0.61}}], "at_the_interface": [{"form": "in place of Cu, 1.3 Å from the plane", "such_places_per_nm2": 1.39, "r²SCAN": {"site_without_the_guest": {"neighbours": "9 Cu at a mean 2.51 Å and 1 Al at a mean 2.49 Å", "Voronoi_volume_A3": 12.3}, "guest_off_that_site_A": 0.55, "guest_to_neighbours_A": {"Al": [2.24], "Cu": [2.62, 2.65, 2.66, 2.66, 2.67, 2.7, 2.99, 3.0, 3.02]}, "guest_Voronoi_volume_A3": 15.0, "largest_move_of_the_host_A": 0.3, "guest_Bader_charge_e": -0.78, "segregation_energy_eV": -1.88}}, {"form": "in place of Cu, 0.7 Å from the plane", "such_places_per_nm2": 4.17, "r²SCAN": {"site_without_the_guest": {"neighbours": "9 Cu at a mean 2.53 Å, 1 Al at a mean 2.54 Å and 3 N at a mean 3.60 Å", "Voronoi_volume_A3": 12.6}, "guest_off_that_site_A": 0.82, "guest_to_neighbours_A": {"Al": [2.24], "Cu": [2.36, 2.45, 2.6, 2.78, 2.88, 2.92], "N": [3.07, 3.18, 3.19]}, "guest_Voronoi_volume_A3": 15.0, "largest_move_of_the_host_A": 0.43, "guest_Bader_charge_e": -0.78, "segregation_energy_eV": -1.68}}, {"form": "in place of Cu, 0.7 Å from the plane", "such_places_per_nm2": 4.17, "r²SCAN": {"site_without_the_guest": {"neighbours": "9 Cu at a mean 2.53 Å, 1 Al at a mean 2.55 Å and 4 N at a mean 3.72 Å", "Voronoi_volume_A3": 12.7}, "guest_off_that_site_A": 0.8, "guest_to_neighbours_A": {"Al": [2.24], "Cu": [2.4, 2.5, 2.51, 2.84, 2.85, 2.87]}, "guest_Voronoi_volume_A3": 15.0, "largest_move_of_the_host_A": 0.45, "guest_Bader_charge_e": -0.78, "segregation_energy_eV": -1.67}}, {"form": "in place of Cu, 0.7 Å from the plane (the roomiest site)", "such_places_per_nm2": 4.17, "r²SCAN": {"site_without_the_guest": {"neighbours": "9 Cu at a mean 2.55 Å, 3 Al at a mean 2.93 Å and 3 N at a mean 3.48 Å", "Voronoi_volume_A3": 12.8}, "guest_off_that_site_A": 1.04, "guest_to_neighbours_A": {"Al": [2.24], "Cu": [2.31, 2.33, 2.7, 2.71], "N": [3.01, 3.08, 3.36]}, "guest_Voronoi_volume_A3": 14.8, "largest_move_of_the_host_A": 0.55, "guest_Bader_charge_e": -0.78, "segregation_energy_eV": -1.35}}, {"form": "in place of Cu, 0.7 Å from the plane", "such_places_per_nm2": 4.17, "r²SCAN": {"site_without_the_guest": {"neighbours": "9 Cu at a mean 2.55 Å, 3 Al at a mean 2.90 Å and 1 N at a mean 2.97 Å", "Voronoi_volume_A3": 12.8}, "guest_off_that_site_A": 1.05, "guest_to_neighbours_A": {"Al": [2.25], "Cu": [2.31, 2.4, 2.62, 2.78, 2.78], "N": [2.99, 3.15, 3.33]}, "guest_Voronoi_volume_A3": 14.9, "largest_move_of_the_host_A": 0.64, "guest_Bader_charge_e": -0.78, "segregation_energy_eV": -1.23}}, {"form": "interstitial, 0.3 Å from the plane", "such_places_per_nm2": 1.39, "r²SCAN": {"nearest_site_of_the_clean_cell_A": 1.49, "guest_to_neighbours_A": {"Cu": [2.13, 2.13, 2.14], "Al": [2.18], "N": [2.9, 2.9, 2.91]}, "guest_Voronoi_volume_A3": 13.1, "largest_move_of_the_host_A": 0.69, "guest_Bader_charge_e": -0.76, "segregation_energy_eV": -0.19}}, {"form": "in place of Cu, 3.3 Å from the plane (the tightest site)", "such_places_per_nm2": 4.17, "r²SCAN": {"site_without_the_guest": {"neighbours": "12 Cu at a mean 2.52 Å", "Voronoi_volume_A3": 11.4}, "guest_to_neighbours_A": {"Cu": [2.47, 2.51, 2.54, 2.56, 2.56, 2.58, 2.63, 2.65, 2.66, 2.71, 2.76, 2.79]}, "guest_Voronoi_volume_A3": 12.6, "largest_move_of_the_host_A": 0.29, "guest_Bader_charge_e": -0.61, "segregation_energy_eV": -0.11}}], "lowest_form": {"segregation_energy_eV": {"r²SCAN": -1.88, "PBEsol": -1.59, "RPBE": -1.75}, "agreement": "The methods agree on the sign. In r²SCAN, PBEsol and RPBE the interface binds the guest. They span 0.29 eV, or 15% of the largest."}, "cohesion": {"method": "The cell is parted between its two materials by 13 Å of vacuum, with a dipole correction, and relaxed. The change in the work of separation is the guest's energy on the faces less that in its lowest form at the interface (Rice and Wang's measure), so a positive one strengthens it and a negative one embrittles it. This is ideal brittle parting, with no plasticity, and it matters only as far as the guest gathers there. r²SCAN relaxed 8 of the potential's forms on the faces. The two materials stay joined at the cell's second interface.", "lab_check": "This sort missed its lab check, of the sign of a guest's effect on adhesion. With the guest in the lowest form that counted on either face, r²SCAN (in some cases r²SCAN+rVV10) had the right sign in 12 of 13 cases where it lowers a measured adhesion, and in 6 of 11 where it raises one (3 of 11 before we found values on oxides' faces unsound, and stopped counting them). With the guest kept on the wire's face those were 9 of 13 and 9 of 11. Most of the measurements are loose, and a bare face can be far more reactive than a real one.", "doubts": ["Some of these results are doubtful; see the notes after them."], "with_the_guest_on_the_face_of_the_wire": {"form": "added, 1.9 Å beyond the outermost plane of the face of Cu", "r²SCAN": {"guest_to_neighbours_A": {"Cu": [2.36, 2.36, 2.36]}, "largest_move_of_the_host_A": 0.08, "guest_Bader_charge_e": -0.55, "change_in_work_function_eV": 0.09, "segregation_energy_eV": -3.8}, "change_in_work_of_separation_eV_per_guest": {"r²SCAN": -1.93, "PBEsol": -1.98, "RPBE": -1.67}, "at_this_coverage": {"r²SCAN": {"J_m2": -0.43, "percent_of_the_clean_work": -13.6}}, "agreement": "The methods agree on the sign. In r²SCAN, PBEsol and RPBE it lowers the work of this parting, which isn't the easiest. They span 0.31 eV, or 16% of the largest."}, "with_the_guest_on_the_face_of_the_other_material": {"form": "added, 2.1 Å beyond the outermost plane of the face of AlN", "r²SCAN": {"guest_to_neighbours_A": {"Al": [2.15]}, "largest_move_of_the_host_A": 0.45, "guest_Bader_charge_e": -0.86, "change_in_work_function_eV": -0.49, "segregation_energy_eV": -5.34}, "change_in_work_of_separation_eV_per_guest": {"r²SCAN": -3.46, "PBEsol": -3.56, "RPBE": -3.46}, "at_this_coverage": {"r²SCAN": {"J_m2": -0.77, "percent_of_the_clean_work": -24.5}}, "agreement": "The methods agree on the sign. In r²SCAN, PBEsol and RPBE it lowers the work of separation of the interface. They span 0.10 eV, or 3% of the largest."}, "notes_on_the_results": {"doubts": ["In r²SCAN, PBEsol and RPBE, on the faces, the cell without the guest is magnetic, and the guest can change its moments.", "The clean Cu parts more easily within itself, so this isn't where the joint would break, and its own atoms may also gain by staying on the other face."]}}, "structure": {"about": "The lowest form at the interface, relaxed in r²SCAN, in Å, from the guest outwards. The interface is normal to z.", "cell": [[8.849, 2.19, 0.0], [-6.321, 6.569, 0.0], [0.0, 0.0, 24.834]], "atoms": "Cl 0.00 0.00 0.00; Al 0.00 0.00 2.24; Cu 1.30 2.22 -0.52; Cu -1.32 2.24 -0.52; Cu -2.61 -0.02 -0.53; Cu 2.61 -0.03 -0.51; Cu 1.28 -2.28 -0.52; Cu -1.31 -2.30 -0.52; Cu 1.28 0.71 -2.61; Cu -1.29 0.72 -2.61; Cu -0.01 -1.51 -2.61; N -0.44 1.73 2.60; N -1.28 -1.25 2.60; N 1.72 -0.49 2.60; Al 0.84 2.93 1.92; Al -2.96 -0.75 1.92; Al 2.13 -2.20 1.92; Al -2.13 2.20 1.92; Al 2.98 0.74 1.92; Al -0.84 -2.96 1.92; Cu 0.00 2.90 -2.55; Cu 2.52 -1.49 -2.54; Cu -2.54 -1.48 -2.55; N -3.37 0.96 2.58; N 2.52 2.43 2.58; N 0.85 -3.41 2.58; Cu 3.76 -2.20 -0.34; Cu -3.80 2.15 -0.39; Cu 2.54 2.89 -2.55; Cu 3.80 0.71 -2.54; Cu -2.55 2.90 -2.54; Cu -3.81 0.72 -2.55; Cu 1.24 -3.69 -2.55; Cu -1.27 -3.69 -2.54; Cu -0.01 1.44 -4.62; Al -0.43 1.73 4.51; Cu 1.26 -0.75 -4.62; Al -1.28 -1.25 4.51; Al 1.72 -0.50 4.51; Cu -1.27 -0.76 -4.62; N 0.00 -0.01 5.05; Cu 5.07 -0.02 -0.34; Cu -5.07 -0.03 -0.38; N 4.64 0.23 2.60; N 3.80 -2.68 2.60; Cu 2.54 1.44 -4.63; Cu -2.55 1.45 -4.63; Cu -0.01 -2.96 -4.63; Al -5.06 1.45 1.90; Al 5.06 -1.47 1.93; Al -3.37 0.97 4.48; Al 2.53 2.43 4.48; Al 0.85 -3.41 4.48; Cu 5.05 -1.49 -2.47; N 0.85 2.92 5.11; N -2.12 2.19 5.11; N -2.95 -0.73 5.11; N 2.96 0.73 5.11; N 2.11 -2.20 5.11; N -0.84 -2.94 5.11; Cu -1.27 3.64 -4.58; Cu 1.26 3.62 -4.60; Cu 3.79 -0.75 -4.58; Cu -2.54 -2.95 -4.58; Cu -3.80 -0.75 -4.60; Cu 2.52 -2.94 -4.60; Al 3.79 -2.68 4.49; Al 4.64 0.24 4.49; Cu 0.00 -0.02 -6.68; Cu -6.32 2.17 -0.38; Cu 6.30 -2.24 -0.35; Al 0.00 -0.01 6.98; Cu -5.06 1.44 -4.60; Cu -1.27 2.18 -6.66; Cu 2.53 -0.02 -6.66; Cu 1.26 2.17 -6.67; Cu -2.53 -0.01 -6.67; Cu -1.27 -2.21 -6.66; Cu 1.26 -2.21 -6.67; N -5.05 1.45 5.09; N 5.06 -1.47 5.10; N 6.74 -1.95 2.60; Al -2.11 2.19 7.00; Al 0.85 2.92 7.01; Al -2.95 -0.73 7.00; Al 2.96 0.73 7.00; Al -0.84 -2.93 7.00; Al 2.11 -2.20 7.01; N -0.42 1.70 7.58; N -1.26 -1.22 7.58; N 1.69 -0.49 7.58; Cu 3.79 -2.21 -6.65; Cu -3.80 2.17 -6.67; Al 6.74 -1.95 4.49; Cu 5.06 -0.02 -6.65; Cu -5.05 -0.01 -6.67; N -3.38 0.97 7.62; N 2.54 2.43 7.62; N 0.84 -3.42 7.62; Al -5.05 1.45 6.99; Al 5.06 -1.47 7.00; Cu 1.26 0.71 -8.73; Cu -1.26 0.71 -8.74; Cu 0.00 -1.47 -8.73; N 3.80 -2.68 7.62; N 4.64 0.23 7.62; Cu 0.01 2.90 -8.72; Cu -2.53 -1.47 -8.72; Cu 2.52 -1.48 -8.72; Cu 6.32 -2.21 -6.65; Cu -6.32 2.17 -6.67; Cu -2.53 2.90 -8.71; Cu 3.79 0.72 -8.71; Cu -1.25 -3.66 -8.71; Cu 2.53 2.91 -8.72; Cu -3.79 0.71 -8.72; Cu 1.27 -3.66 -8.72; Al -0.42 1.70 9.49; Al -1.26 -1.22 9.49; Al 1.69 -0.49 9.49; N 0.00 -0.01 10.02; Al -3.37 0.97 9.52; Al 2.53 2.42 9.52; Al 0.84 -3.41 9.52; Cu 5.06 -1.47 -8.70; N 6.74 -1.95 7.62; N 0.85 2.91 10.10; N -2.95 -0.73 10.10; N -2.10 2.19 10.10; N 2.11 -2.20 10.10; N 2.95 0.72 10.10; N -0.84 -2.92 10.10; Al 4.64 0.23 9.52; Al 3.80 -2.68 9.52; Cu -0.02 1.45 -10.82; Cu -1.25 -0.76 -10.82; Cu 1.28 -0.72 -10.82; Cu -2.54 1.41 -10.80; Cu 2.50 1.49 -10.80; Cu 0.05 -2.92 -10.80; Cu -1.27 3.62 -10.74; Cu 3.78 -0.72 -10.74; Cu -2.50 -2.92 -10.74; Cu -3.81 -0.75 -10.78; Cu 1.27 3.66 -10.78; Cu 2.55 -2.94 -10.78; N -5.05 1.45 10.18; N 5.06 -1.46 10.20; Al 6.74 -1.95 9.52; Cu 0.00 -0.01 11.98; Cu -5.05 1.45 -10.77; Cu 1.15 2.27 11.98; Cu -2.54 -0.15 11.98; Cu 1.40 -2.14 11.98; Cu -1.42 2.16 12.00; Cu 2.60 0.14 12.00; Cu -1.16 -2.33 12.00; Cu -3.83 2.17 12.00; Cu 3.81 -2.12 12.08; Cu -5.04 0.04 12.00; Cu 5.12 -0.06 12.08; Cu -6.29 2.15 12.00; Cu 6.25 -2.22 12.08"}, "run_times": ["relaxations with the learned potential PET-MAD, which propose the guest's sites, 3 runs (108 to 163 atoms): 149 to 487 s each on 16 vCPUs (AMD EPYC, Intel Xeon).", "r²SCAN relaxation, 17 runs (108 to 164 atoms): 95 to 1,275 s each on 8 vCPUs (AMD EPYC, Intel Xeon).", "r²SCAN single point, with a search for lower electronic states, in the DFT code, 2 runs (108 atoms): 36 to 40 s each on one H200.", "PBEsol stresses of the perfect crystal, for its lattice, in the DFT code (1 atoms): 4 s on 16 vCPUs (AMD EPYC).", "PBEsol single point, with a search for lower electronic states, in the DFT code, 2 runs (108 atoms): 22 s each on one H200.", "RPBE stresses of the perfect crystal, for its lattice, in the DFT code (1 atoms): 5 s on 16 vCPUs (AMD EPYC).", "RPBE single point, with a search for lower electronic states, in the DFT code (108 atoms): 23 s on one H200.", "RPBE single point, with a search for lower electronic states, in the DFT code, 6 runs (108 to 164 atoms): 29 to 125 s each on one H100.", "r²SCAN single point, with a search for lower electronic states, in the DFT code, 8 runs (163 to 164 atoms): 735 to 1,711 s each on 16 vCPUs (AMD EPYC, Intel Xeon).", "PBEsol single point, with a search for lower electronic states, in the DFT code, 5 runs (163 to 164 atoms): 32 to 79 s each on one H100.", "PBEsol single point, with a search for lower electronic states, in the DFT code (163 atoms): 1,280 s on 16 vCPUs (AMD EPYC).", "RPBE single point, with a search for lower electronic states, in the DFT code (163 atoms): 854 s on 16 vCPUs (Intel Xeon).", "r²SCAN relaxation, 13 runs (163 to 164 atoms): 27 to 95 s each on one H100.", "r²SCAN single point, with a search for lower electronic states, in the DFT code, 5 runs (163 to 164 atoms): 97 to 170 s each on one H100."]}